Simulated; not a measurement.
{"formula": "Nb5Cu4Si4", "space_group": "I4/m", "property": "vacancy", "of": {"defect": "Si vacancy", "charge": 0}, "method": {"name": "r²SCAN supercell, relaxed in a fixed cell", "program": "dft", "known_error": "In 25 pure metals the vacancy's energy was 0.3 eV from the measured one on average and up to 1.1 eV off; no alloy or metallic compound was checked, and of magnetic compounds only two oxides, whose O vacancies were 0.3 and 0.9 eV too high."}, "notes": ["It is in a supercell of 65 atoms that repeats every 10.2 Å.", "In the compound the chemical potential of Si is at most its element's, and wherever it is lower, the vacancy costs less by as much."], "structure": {"cell": {"a": 10.178, "c": 3.592}, "sites": [["Nb", "2a", 0, 0, 0], ["Nb", "8h", 0.3042, 0.3703, 0], ["Cu", "8h", 0.1035, 0.581, 0], ["Si", "8h", 0.0586, 0.2536, 0]], "relaxed_in": "r²SCAN", "starting_structure": "a measured one from the Crystallography Open Database"}, "values": {"formation_energy_with_its_atom_put_in_its_element_eV": 3.61, "the_same_with_no_atom_moved_eV": 3.82, "element_as": "Si (space group Fd-3m)", "change_of_net_moment_muB": 0.0}, "ground_state": {"method": "r²SCAN", "program": "dft", "energy_above_hull_meV_per_atom": 0, "magnetic_order": "none"}, "notes_on_the_results": {"notes": ["Relaxing moves the nearest atoms: 3 Cu by 0.13 Å inwards on average; 6 Nb by between 0.07 Å inwards and 0.04 Å outwards.", "A learned potential (PET-OMat) gave DFT its first guess, and found no other low minimum by pushing the atoms around this vacancy."]}, "run_times": {"this_property": ["The learned potential PET-OMat, relaxations of a supercell with a vacancy (64 atoms, 1 defect position): 29 s on 16 vCPUs (Intel Xeon).", "r²SCAN relaxation in a fixed cell, 2 runs (16 k-points): 58 s (65 atoms, 4 steps) and 62 s (64 atoms, 5 steps) on 16 vCPUs (Intel Xeon).", "r²SCAN single point, 4 runs (64 atoms): from 22 s (16 k-points) to 4.1 min (144 k-points) on 16 vCPUs (Intel Xeon), summing to 7.0 min.", "r²SCAN single point, 2 runs (13 atoms): 9 s (80 k-points) and 3.7 min (720 k-points) on 4 vCPUs (Intel Xeon 6975P-C).", "Together these used 2.8 vCPU-hours.", "Its runs, timed or not, include those on the perfect crystal, but not any shared ones behind its element's energy."]}}